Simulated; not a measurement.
{"formula": "K2La4Cu4S9", "space_group": "C2/m", "property": "relaxed structure and formation energy", "method": {"name": "r²SCAN", "program": "dft", "known_error": "On compounds other than oxides and halides in our tests, it missed measured formation enthalpies by 0.06 eV per atom and volumes by 1.6% on average. Its competing phases and elements may have used any of our builds. Put on one zero, their energies agreed within 0.13 meV per atom in nine of ten, but about one magnetic run in fifty ended in another state."}, "notes": ["A learned potential took the relaxation's first steps, and DFT finished it. No distortion of lower symmetry was looked for, except any that an order of spins or orbitals brings, so the crystal may be unstable against one.", "The hull is built from a list of measured and predicted phases of these elements, in the same method. Most of those were relaxed by a learned potential and then loosely by DFT, which in a few left the potential's cell as it was.", "In our tests the cohesive energies of 22 transition metals missed by 0.4 eV per atom on average, and a compound carries its elements' errors in proportion.", "A label such as La1 counts that element's sites, in the structure's order.", "The formation energy is relative to bcc K, double hcp La, fcc Cu and orthorhombic S₈.", "Our list of phases has no other structure of this formula, so none was compared.", "r²SCAN puts Cu's and Ag's filled d levels too high, so such a compound's gap is typically 0.6 to 1.1 eV too narrow, and can close."], "values": {"formation_energy_eV_per_atom": -1.661, "energy_above_hull_meV_per_atom": 26, "cohesive_energy_eV_per_atom": 4.8, "band_gap_eV": 1.09, "gap_is_direct": false, "least_direct_gap_eV": 1.25, "density_g_per_cm3": 4.28, "volume_Å3_per_atom": 24.0, "magnetic_order": "none", "dimensions_of_bonding": 3, "is_polar": false, "nearest_neighbours_Å": {"Cu–S": 2.26, "La–S": 2.8, "K–S": 3.25}, "neighbours": {"K": "8 S at 3.25 to 3.81 Å and 5 Cu (2 at 3.63, 2 at 3.77 and 1 at 3.82 Å) [1 more S at 4.46 Å]", "La1": "6 S (3 at 2.81, 1 at 2.94 and 2 at 3.02 Å) and 3 Cu (1 at 3.18 and 2 at 3.43 Å) [LaS₆ octahedron, angles 83 to 103°]", "La2": "6 S (1 at 2.80, 2 at 2.85 and 3 at 2.93 Å) and 2 Cu at 3.38 Å [LaS₆ octahedron, angles 86 to 96°]", "Cu1": "4 S (1 at 2.33, 1 at 2.37 and 2 at 2.42 Å) and 4 La (2 at 3.38 and 2 at 3.43 Å) [CuS₄ tetrahedron, angles 107 to 115°]", "Cu2": "3 S (1 at 2.26 and 2 at 2.28 Å) and 1 La at 3.18 Å [CuS₃ trigonal plane]", "S1": "4 La at 2.93 Å and 2 K at 3.81 Å", "S2": "2 Cu at 2.28 Å (127° apart), 3 La (1 at 2.94 and 2 at 3.02 Å) and 1 K at 3.43 Å", "S3": "1 Cu at 2.33 Å, 3 La (2 at 2.85 and 1 at 2.93 Å) and 2 K at 3.29 Å", "S4": "2 Cu at 2.42 Å (115° apart), 2 La at 2.80 and 2.81 Å and 2 K at 3.25 Å", "S5": "2 Cu at 2.26 and 2.37 Å (149° apart), 2 La at 2.81 Å and 2 K at 3.42 Å"}, "shortest_distances_of_other_pairs_Å": {"Cu–Cu": 3.98}, "lowest_mixture_of_other_formulas": [{"formula": "LaCuS2", "space_group": "Pnma", "share_of_atoms": 0.526, "formation_energy_eV_per_atom": -1.706, "structure_is_from": "our own calculations"}, {"formula": "KLaS2", "space_group": "R-3m", "share_of_atoms": 0.316, "formation_energy_eV_per_atom": -2.201, "structure_is_from": "the Materials Project"}, {"formula": "KCu3S2", "space_group": "P-3m1", "share_of_atoms": 0.158, "formation_energy_eV_per_atom": -0.597, "structure_is_by_analogy": true}], "energy_above_that_mixture_meV_per_atom": 26}, "structure": {"cell": {"a": 13.988, "b": 4.087, "c": 16.809, "beta": 108.37}, "sites": [["K", "4i", 0.0219, 0, 0.7796], ["La", "4i", 0.2172, 0, 0.607], ["La", "4i", 0.3435, 0, 0.9432], ["Cu", "4i", 0.2525, 0, 0.2231], ["Cu", "4i", 0.438, 0, 0.5917], ["S", "2a", 0, 0, 0], ["S", "4i", 0.1385, 0, 0.4227], ["S", "4i", 0.3056, 0, 0.1047], ["S", "4i", 0.3394, 0, 0.7758], ["S", "4i", 0.3933, 0, 0.3472]], "relaxed_in": "r²SCAN", "before_relaxation": {"source": "a guess, made by putting other elements into another crystal's structure, and relaxing or resizing it with learned potentials", "space_group": "C2/m", "cell": {"a": 14.104, "b": 4.098, "c": 16.728, "beta": 109.62}, "sites": [["K", "4i", 0.0233, 0, 0.7785], ["La", "4i", 0.2166, 0, 0.6078], ["La", "4i", 0.3445, 0, 0.9451], ["Cu", "4i", 0.2502, 0, 0.2239], ["Cu", "4i", 0.4368, 0, 0.591], ["S", "2a", 0, 0, 0], ["S", "4i", 0.1392, 0, 0.4215], ["S", "4i", 0.3051, 0, 0.1063], ["S", "4i", 0.3415, 0, 0.7777], ["S", "4i", 0.3934, 0, 0.3494]]}}, "notes_on_the_results": {"notes": ["Through its 6 S, La1 shares edges with 4 La and 3 Cu, and corners with 1 La (La–S–La 146°) and 6 Cu. Through its 6 S, La2 shares edges with 5 La and 2 Cu, and corners with 3 La (La–S–La 146 to 180°) and 1 Cu. Through its 4 S, Cu1 shares edges with 4 La, and corners with 1 La and 3 Cu (Cu–S–Cu 115 to 149°). Through its 3 S, Cu2 shares an edge with 1 La, and corners with 6 La and 3 Cu (Cu–S–Cu 127 to 149°). That count leaves out K.", "The KCu₃S₂ in the mixture lies 23 meV per atom below a measured form, which is in space group C2/m (COD 7221193).", "The relaxed crystal is itself among the listed phases, one built by analogy with a form of K₂Dy₄Cu₄S₉.", "No moments survive from a start with parallel spins.", "The band gap is indirect, from Γ to the zone-boundary point k = (1, 0, 0). The least direct gap lies at the zone-boundary point k = (1, 0, −0.5). Here k is in the reciprocal axes of the conventional cell."]}, "run_times": {"relaxation_and_ground_state": ["The learned potential PET-MAD, first guess at the structure, which DFT may not use (19 atoms): 14 s on 4 vCPUs (AMD EPYC).", "r²SCAN single point, 2 runs (19 atoms): 8 s (90 k-points) and 12 s (36 k-points, spin-polarised) on 16 vCPUs.", "r²SCAN relaxation (19 atoms, 36 k-points, 6 steps): 19 s on 16 vCPUs (Intel Xeon).", "r²SCAN single point with band energies, 2 runs (19 atoms, 36 k-points): 13 s (bands at 15 k-points) and 18 s (bands at 50 k-points) on 16 vCPUs.", "Together these used 20 vCPU-minutes."]}}